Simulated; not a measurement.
{"formula": "Fe(OH)Br", "space_group": "C2/m", "property": "orbital make-up of the electronic states", "method": {"name": "r²SCAN+U+rVV10 (U = 2.5 eV on Fe), with Löwdin's projections of the states", "program": "our DFT code", "known_error": "In our tests on eleven compounds of Cr to Ni, VASP's U, which acts on other orbitals than our DFT code's, gave the d states 1 to 9 points more of the valence edge, in one made the lowest empty state another band's, and moved the d states' centre up by up to 0.4 eV and the anion's p down by up to 0.6 in the five where those were compared, while another choice of orbitals often changes a share by 10 to 60% of itself."}, "notes": ["Our DFT code projects the states on free atoms' orbitals, made orthogonal by Löwdin's method, and our own script averages over energy, so counts and shares are approximate.", "A shell's centre is the mean energy of the middle 80% of its filled states, over all its element's atoms, and its marks are the means around their 10% and 90% points. Its count includes its share of the bonds, so a formally empty shell has one too.", "What a shell has below the lowest energy that is counted, as in the 2s bands of N, O and F, is left out, so its count can be short.", "Energies are from the valence-band top, and states are counted down to −12 eV. A shell may have gaps between its marks, so its centre is a mean and needn't be a level. Weight in a distant band can pull a mark far out, and the centre too.", "The U lowers the filled states of the shell that it acts on and raises the empty ones, so these figures depend on its size.", "The shares of the highest filled and the lowest empty state are means over any states that are degenerate with them. Those within 0.3 eV can differ, since a flatter band nearby can outweigh that state.", "The rest of the states lies in shells that aren't named, such as most elements' outer s, or in no orbital, as between the atoms. Most metals' empty p shells aren't projected on, so their neighbours' counts and shares take in part of that weight.", "These states are calculated without spin–orbit coupling, which would split Br 4p.", "The remaining notes are on the crystal's structure and ground state.", "In our tests on oxides, the gap in r²SCAN with a U missed measured ones by 0.5 eV on average, and was about as often too wide as too narrow.", "r²SCAN+U+rVV10 can choose the wrong magnetic order, or give one to a crystal that really has none."], "caution": "The crystal's structure or ground state is in some doubt; see the notes after the results.", "structure": {"cell": {"a": 11.76, "b": 3.548, "c": 5.993, "beta": 109.72}, "sites": [["Fe", "4i", 0.238, 0, 0.2733], ["O", "4i", 0.3325, 0, 0.6489], ["H", "4i", 0.4199, 0, 0.6996], ["Br", "4i", 0.1069, 0, 0.8192]], "relaxed_in": "r²SCAN+U+rVV10 (U = 2.5 eV on Fe)", "starting_structure": "a calculated one, made by putting other elements into a structure from the Materials Project or the Crystallography Open Database and relaxing it with the learned potential PET-OMat"}, "values": {"filled_shells": {"Fe 3d": {"electrons_per_atom": 6.2, "centre_eV": -3.29, "lower_mark_eV": -5.6, "upper_mark_eV": -0.3}, "O 2p": {"electrons_per_atom": 5.2, "centre_eV": -4.61, "lower_mark_eV": -7.6, "upper_mark_eV": -1.8}, "H 1s": {"electrons_per_atom": 0.3, "centre_eV": -7.09, "lower_mark_eV": -7.8, "upper_mark_eV": -3.5}, "Br 4p": {"electrons_per_atom": 5.6, "centre_eV": -2.45, "lower_mark_eV": -4.3, "upper_mark_eV": -0.9}}, "shares_within_0.3_eV_of_the_valence_band_top_percent": {"Fe 3d": 88, "Br 4p": 7, "O 2p": 3, "the rest": 1}, "shares_within_0.3_eV_of_the_conduction_band_bottom_percent": {"Fe 3d": 91, "O 2p": 2, "Br 4p": 1, "H 1s": 1, "the rest": 5}, "shares_of_the_highest_filled_state_percent": {"Fe 3d": 84, "Br 4p": 10, "O 2p": 5, "the rest": 1}, "shares_of_the_lowest_empty_state_percent": {"Fe 3d": 89, "Br 4p": 1, "O 2p": 1, "H 1s": 1, "the rest": 9}}, "ground_state": {"method": "r²SCAN+U+rVV10", "program": "our DFT code", "energy_above_hull_meV_per_atom": 0, "magnetic_order": "antiferromagnetic"}, "notes_on_the_results": {"notes": ["The remaining notes are on the crystal's structure and ground state.", "The lowest calculated mixture of competing phases rests on the fitted energy of Fe, with which that metal's compounds are usually off by 0.1 eV for each of its atoms, and seldom by over 0.3. Alloys and other metal-rich compounds of Fe are left out in r²SCAN+U+rVV10, and one of them might lower the mixture.", "The electrons with a U may settle in several states, and this is the lowest that a search found in this cell."]}, "run_times": {"this_property": ["Our DFT code, r²SCAN+U+rVV10 single point with density of states (16 atoms, 100 k-points, 800-point k-mesh for the density of states, spin-polarised): 1.7 min on 16 vCPUs (Intel Xeon)."]}}